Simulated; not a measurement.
{"formula": "SrBiCuS3", "space_group": "Pnma", "property": "refractive index and optical absorption", "method": {"name": "r²SCAN with spin–orbit coupling, by independent particles, with the shift that would give HSE06's gap without the coupling, and without excitons, local fields or phonons", "program": "dft", "known_error": "In our tests it missed 15 measured gaps of compounds of Tl, Pb or Bi by 0.4 eV on average, mostly too low, and eight refractive indices were 4% too high."}, "notes": ["Each transition is smeared by 0.1 eV, which limits how well an onset is placed.", "The remaining notes are on the crystal's structure and ground state.", "r²SCAN puts Cu's and Ag's filled d levels too high, so such a compound's gap is typically 0.6 to 1.1 eV too narrow, and can close.", "With spin–orbit coupling a gap in r²SCAN is usually too narrow, so it needn't be nearer the real one than the gap without."], "structure": {"cell": {"a": 11.722, "b": 4.022, "c": 11.429}, "sites": [["Sr", "4c", 0.1771, 0.25, 0.0048], ["Bi", "4c", 0.4824, 0.25, 0.8135], ["Cu", "4c", 0.2676, 0.25, 0.2831], ["S", "4c", 0.1261, 0.25, 0.443], ["S", "4c", 0.2869, 0.25, 0.6989], ["S", "4c", 0.4515, 0.25, 0.354]], "relaxed_in": "r²SCAN", "starting_structure": "a guess, made by putting other elements into another crystal's structure, and relaxing or resizing it with learned potentials"}, "values": {"refractive_index_at_long_wavelengths": 2.95, "electronic_permittivity": 8.7, "refractive_index_at_589_nm": 3.52, "refractive_index_at_589_nm_by_polarisation": {"along a": 3.58, "along b": 3.31, "along c": 3.67}, "birefringence_at_long_wavelengths": 0.1, "birefringence_at_589_nm": 0.366, "abbe_number": null, "onset_of_direct_absorption_at_1_per_μm_eV": 1.67, "onset_above_band_gap_eV": 0.24, "onset_of_direct_absorption_at_10_per_μm_eV": 2.09, "direct_absorption_at_589_nm_per_μm": 11, "efficiency_of_an_ideal_solar_cell_0.5_μm_thick_by_direct_absorption_percent": 25.7}, "ground_state": {"method": "r²SCAN", "program": "dft", "energy_above_hull_meV_per_atom": 0, "magnetic_order": "none"}, "notes_on_the_results": {"notes": ["Every transition is moved up by 0.66 eV, which without the coupling would make the least direct gap 1.95 eV, as in HSE06. The coupling narrows r²SCAN's least direct gap by 0.52 eV, to 0.76 eV, which the shift makes 1.43 eV. It narrows r²SCAN's band gap by 0.52 eV, and the same change turns the 1.95 eV in HSE06 into 1.43 eV.", "Some polarisation reaches 1 per μm at 1.61 eV, and at 1.74 eV all of them do, a spread of 0.12 eV. By axis, it is first reached at 1.74 eV along a, 1.70 eV along b and 1.61 eV along c.", "Up to 8 eV, the mean ε₂, smoothed, has a peak of 11 at 5.0 eV.", "Light of 589 nm lies above the direct gap, so the index there is the real part of a complex one, which we haven't tested and which can change fast with the wavelength. The mean index doesn't rise from 656 nm to 486, where it is 3.49 and 3.31, so it has no Abbe number.", "Sunlight (AM1.5G) offers 31.7 mA/cm² above the band gap of 1.43 eV, of which a film 500 nm thick on a mirror, with no reflection at its front, absorbs 24.8. With only the radiative loss of a perfect absorber with that gap, a film's efficiency would be 25.7%.", "Without the coupling, by the same functional and shift, absorption would reach 1 per μm at 2.25 eV, which is 0.30 eV above its band gap of 1.95 eV; the spread between polarisations would be 0.16 eV; at 589 nm the absorption would be 0.29 per μm and the index 3.21; a film's efficiency would be 16.7%."]}, "run_times": {"this_property": ["r²SCAN single point (24 atoms, 20 k-points): 18 s on 4 vCPUs (AMD EPYC).", "HSE06 single point with band energies (24 atoms, 32 k-points, bands at 1 k-point): 46 s on 32 vCPUs (AMD EPYC).", "r²SCAN+SOC single point with band energies (24 atoms, 20 k-points, with a search for the band edges over many further k-points): 41 s on 16 vCPUs (AMD EPYC).", "r²SCAN+SOC single point with independent-particle optics (24 atoms, 108 k-points, 864-point k-mesh for the optics, 242 empty bands): 1.9 h on 32 vCPUs (AMD EPYC).", "r²SCAN single point with independent-particle optics (24 atoms, 108 k-points, 864-point k-mesh for the optics, 121 empty bands): 6.0 min on 16 vCPUs (AMD EPYC).", "r²SCAN single point with independent-particle optics (24 atoms, 32 k-points, 121 empty bands): 24 min on 4 vCPUs (AMD EPYC).", "Together these used 64 vCPU-hours."]}}